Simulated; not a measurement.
{"formula": "Ba2Pt3CuZn4", "space_group": "P-4m2", "property": "Bader charges", "method": {"name": "r²SCAN, with Bader's analysis of the density", "program": "our DFT code", "known_error": "In our tests on over 100 crystals, our DFT code's and VASP's mean charges of an element differed by 0.01 e in the median, and by about 0.3 e at most, in perchlorates, where our DFT code's match a calculation with all the electrons."}, "notes": ["Sites are numbered by element in the order of the structure's list, and are given only where an element's atoms differ by 0.05 e or more.", "A Bader charge is not an oxidation state: in a salt it's usually smaller, and in an alloy it also counts how the atoms share the space.", "Our own script averages the atoms' charges, and gives any maximum of the density on a bond between two like atoms of a non-metal or metalloid to those atoms.", "Electrons between the atoms, as in an electride, count as an atom's unless the density has a maximum there.", "The values leave out spin–orbit coupling."], "structure": {"cell": {"a": 4.48, "c": 10.272}, "sites": [["Ba", "2g", 0, 0.5, 0.2461], ["Pt", "1a", 0, 0, 0], ["Pt", "2g", 0, 0.5, 0.6275], ["Cu", "1b", 0.5, 0.5, 0], ["Zn", "1c", 0.5, 0.5, 0.5], ["Zn", "1d", 0, 0, 0.5], ["Zn", "2g", 0, 0.5, 0.8814]], "relaxed_in": "r²SCAN", "starting_structure": "a calculated one from the Alexandria database"}, "values": {"mean_charges_e": {"Ba": 1.3, "Pt": -1.18, "Cu": -0.19, "Zn": 0.29}, "charges_of_unlike_sites_e": {"Pt1": -1.08, "Pt2": -1.23, "Zn1": 0.36, "Zn2": 0.37, "Zn3": 0.21}, "mean_basin_volumes_Å3": {"Ba": 24.4, "Pt": 26.8, "Cu": 17.2, "Zn": 15.0}}, "ground_state": {"method": "r²SCAN", "program": "our DFT code", "energy_above_hull_meV_per_atom": 49, "magnetic_order": "none"}, "run_times": {"this_property": ["Our DFT code, r²SCAN single point with Bader charges (10 atoms, 432 k-points): 70 s on 4 vCPUs (AMD EPYC)."]}}